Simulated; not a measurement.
{"formula": "Ba2SrS3", "space_group": "Immm", "property": "Seebeck coefficient against doping and temperature", "of": {"carriers": "electrons"}, "method": {"name": "Boltzmann equation at a constant relaxation time, on r²SCAN's bands with spin–orbit coupling and without rVV10", "program": "The DFT code and BoltzTraP2 26.3.1", "known_error": "In our only tests with gaps over 1 eV in r²SCAN, on three oxides and TiCoSb, whose gaps reach 2.2 eV, it fell short of all 14 measured coefficients, typically by a third."}, "notes": ["BoltzTraP2 interpolated the bands from 365 k-points that symmetry leaves distinct, and misses further points near the edges by about 1 meV.", "Each mass is that of one parabolic band with as many electrons and the same conductivity or Seebeck coefficient.", "The values without an axis are for grains of all orientations side by side.", "While one sign of carrier conducts, the coefficient depends on how the relaxation time changes with energy, and not on its length. The second set of values has scattering in proportion to the density of states, which in doped crystals missed measurements by more, nearly always falling short, and sometimes had the wrong sign.", "The highest power factor is sought among the dopings of 10¹⁷ to 10²¹ per cm³ that give the coefficient the carriers' own sign, and leave the Fermi level within 0.5 eV of the gap.", "Doping only moves the Fermi level in the static crystal's bands, which is crude at 10²¹ per cm³. Phonon drag and polarons are left out, and whether the crystal can be so doped or so heated isn't calculated.", "The remaining notes are on the crystal's structure and ground state.", "The gap in r²SCAN+rVV10 is typically 20 to 30% too narrow, by our tests."], "caution": "The crystal's structure or ground state is in some doubt; see the notes after the results.", "values": {"net_doping_per_cm3": [1e+18, 1e+19, 1e+20, 1e+21], "seebeck_coefficient_microvolt_per_K": {"300 K": [-500, -305, -130, -31], "600 K": [-591, -394, -204, -63], "900 K": [-643, -446, -252, -92]}, "seebeck_coefficient_with_scattering_by_density_of_states_microvolt_per_K": {"300 K": [-435, -247, -94, -18], "600 K": [-539, -343, -161, -40], "900 K": [-594, -397, -207, -61]}, "seebeck_coefficient_by_axis_microvolt_per_K": {"a": {"300 K": [-496, -301, -129, -32], "600 K": [-591, -393, -204, -64], "900 K": [-644, -447, -253, -92]}, "b": {"300 K": [-512, -315, -134, -32], "600 K": [-598, -401, -209, -64], "900 K": [-650, -452, -257, -93]}, "c": {"300 K": [-495, -300, -127, -30], "600 K": [-585, -387, -197, -62], "900 K": [-636, -438, -244, -92]}}, "conductivity_over_relaxation_time_1e18_per_ohm_m_s": {"300 K": [0.063, 0.63, 6.2, 55], "600 K": [0.061, 0.61, 6.1, 55], "900 K": [0.06, 0.6, 5.9, 55]}, "conductivity_over_relaxation_time_by_axis_1e18_per_ohm_m_s": {"a": {"300 K": [0.068, 0.67, 6.5, 59], "600 K": [0.065, 0.65, 6.4, 59], "900 K": [0.063, 0.63, 6.2, 59]}, "b": {"300 K": [0.056, 0.57, 5.9, 58], "600 K": [0.059, 0.59, 5.9, 58], "900 K": [0.059, 0.59, 5.9, 57]}, "c": {"300 K": [0.065, 0.65, 6.2, 47], "600 K": [0.061, 0.61, 5.9, 48], "900 K": [0.057, 0.57, 5.6, 48]}}, "fermi_level_above_the_conduction_band_bottom_eV": {"300 K": [-0.08, -0.02, 0.07, 0.33], "600 K": [-0.22, -0.1, 0.04, 0.33], "900 K": [-0.38, -0.2, -0.01, 0.31]}, "conductivity_mass_in_electron_masses": {"300 K": [0.45, 0.45, 0.45, 0.51], "600 K": [0.46, 0.46, 0.46, 0.51], "900 K": [0.47, 0.47, 0.48, 0.51]}, "seebeck_mass_in_electron_masses": {"300 K": [1.1, 1.1, 1.1, 1.0], "600 K": [1.1, 1.1, 1.1, 1.1], "900 K": [1.1, 1.1, 1.1, 1.1]}, "highest_power_factor_over_relaxation_time_1e10_W_per_m_K2_s": {"300 K": 10, "600 K": 28, "900 K": 49}, "doping_at_that_power_factor_per_cm3": {"300 K": 1e+20, "600 K": 2e+20, "900 K": 5e+20}, "seebeck_coefficient_at_that_power_factor_microvolt_per_K": {"300 K": -130, "600 K": -142, "900 K": -136}, "gap_of_these_bands_eV": 2.58}, "structure": {"cell": {"a": 4.422, "b": 6.285, "c": 13.319}, "sites": [["Ba", "4i", 0, 0, 0.3328], ["Sr", "2a", 0, 0, 0], ["S", "2d", 0.5, 0, 0.5], ["S", "4j", 0.5, 0, 0.1579]], "relaxed_in": "r²SCAN+rVV10", "starting_structure": "a calculated one from the Alexandria database"}, "ground_state": {"method": "r²SCAN+rVV10", "program": "dft", "energy_above_hull_meV_per_atom": 17, "magnetic_order": "none"}, "notes_on_the_results": {"notes": ["The bands have a gap of 2.58 eV, against a gap of 2.62 eV without spin–orbit coupling.", "Within 0.3 eV of their bottom, the conduction bands have minima at the zone-boundary point k = (0, 0, 1) (one valley) and at the zone-boundary point k = (0.5, 0, 0.5) (2 valleys, 0.01 eV higher). Here k is in the reciprocal axes of the conventional cell. Valleys with a barrier of under 15 meV between them count as one.", "The remaining notes are on the crystal's structure and ground state.", "Another structure of this formula, one from OQMD in space group P-3m1, lies 5 meV per atom below the crystal."]}, "run_times": {"this_property": ["r²SCAN single point, 2 runs (6 atoms): 6 s (48 k-points) and 9 s (192 k-points) on 4 vCPUs (AMD EPYC).", "r²SCAN single point with band energies, 2 runs (6 atoms, 48 k-points): 10 s (bands at 78 k-points) and 10 s (bands at 32 k-points) on 4 vCPUs (AMD EPYC).", "r²SCAN+SOC single point with band energies, 3 runs (6 atoms, 48 k-points): from 9 s (bands at 42 k-points) to 23 s (bands at 202 k-points) on 16 vCPUs (Intel Xeon), summing to 54 s.", "BoltzTraP2, band interpolation and Boltzmann transport (6 atoms, 11 bands, 365 irreducible k-points): 5 s on 4 vCPUs (AMD EPYC).", "BoltzTraP2, band interpolation and search for valleys (6 atoms, 11 bands, 365 irreducible k-points): 3 s on 4 vCPUs (AMD EPYC).", "Together these used 17 vCPU-minutes."]}}